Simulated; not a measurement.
{"step": "cyclo[C(CH3)(NCH3)N(CH3)SiH]* → SiHN(C(CH3)(NCH3))(CH3)*", "face": "Ni(111)", "about": "Part of a network of reactions for the thermal atomic layer deposition of Ni on itself. The slab was cut from the crystal at rev-vdW-DF2's lattice (a = 3.497 Å), and is 6.1 Å thick, with its lowest 50% of atoms held. It's a magnet in rev-vdW-DF2, with up to 0.7 μB on an atom, and the learned potentials that proposed its structures take no spin. In rev-vdW-DF2's tests of this slab with Cl, CO and an adatom, a finer k-mesh than the energies' moved an energy of adsorption by up to 0.01 eV (0.8%), a wider cell (where the site was the same) by 0.007 eV (0.4%), and more held layers by 0.01 eV (0.6%), where the percentages are of those energies' mean size. r²SCAN+rVV10 makes the clean slab a stronger magnet than rev-vdW-DF2 does (0.81 μB an atom against 0.65), and can stand apart on it: counted from CH₄ and H₂, it puts a C atom 0.48 eV higher, against at most 0.13 on the pure metals without spin.", "method": "Plane-wave PAW DFT in our DFT code. rev-vdW-DF2 made the structures and vibrations, from starts that learned potentials proposed, and r²SCAN+rVV10, optB88-vdW and RPBE are single points on those structures. optB88-vdW is close kin to rev-vdW-DF2, so their agreement shows little, and RPBE has no dispersion, so it binds large fragments too weakly. A star marks what is adsorbed. Each fragment is alone in its cell on a clean face, where a film that grows is crowded and rough. Energies are electronic, with no zero-point energy unless they say so. The slab is Ni64, with its lowest 32 atoms held, in a cell of 0.85 nm² by 25 Å, with a dipole correction. Its k-mesh is 2×2 shifted for structures and 3×3 shifted for energies, which are extrapolated from a Gaussian smearing of 0.2 eV. Each energy had a search for lower electronic states. rev-vdW-DF2's also tested for a magnet, and the other methods have spin only where it found one. Wavenumbers are with the slab held still, so by the reduced mass the stretch of a bond to one of its atoms is too low, by up to about half where that atom is much the lighter. Reactants and products are each at their lowest found, and apart, from runs that aren't among those timed here. Atoms count as bonded within 1.22 times the sum of their covalent radii plus 0.1 Å, and hollows of different stacking aren't told apart.", "search": "The learned potential PET-MAD began 18 scans and 40 guesses with the bonds half made, and refined the lowest, which it also tried at 24 other places. Another learned potential climbed from 32 copies of the lowest tops. DFT tried 2 of the lowest paths, and a lower one may exist. Moves between sites and conformers are taken to be faster than the step. One calculator jumped between all these structures, which is the likely cause of any warning on its trajectory's energy.", "known_errors": ["Against 15 barriers of small molecules on Ru, Rh, Ir and NiAl, derived from measurements (three are those of functionals that match molecular beams, one of them RPBE), the mean absolute error was 0.41 eV (46% of the mean size) in rev-vdW-DF2, 0.50 (55%) in r²SCAN+rVV10, 0.35 (39%) in optB88-vdW and 0.16 (18%) in RPBE. On average rev-vdW-DF2 put the 7 from the gas 0.56 eV (77%) too low, the 5 splittings on the surface 0.29 eV (31%) too low and the 3 recombinations 0.28 eV (22%) too high. In rev-vdW-DF2, 29 differences between them of over 0.2 eV (0.87 on average) were 58% off, and 86% had the right sign. So rev-vdW-DF2 missed our pass mark (0.2 eV and 25%, with differences under 50% off and 85% right in sign). RPBE met it. Trends between faces are barely tested. No measured case had a halogen, a precursor or a large ligand, or was on Mo or a silicide.", "A random 162 steps were searched again on PET-MAD alone, about three times as hard and from another seed. In rev-vdW-DF2 its top was over 0.1 eV lower (about 14% of a typical barrier) in 24, and that much higher in 11. Only 10 of the lower ones were converged saddles that lead to the products, and those were at most 0.5 eV lower.", "As a test of the program alone, VASP made r²SCAN+rVV10 single points on the same structures for 1099 steps of smaller fragments without spin. Its barriers differed from our DFT code's by a mean 0.004 eV (0.6% of their mean size), and by at most 0.03."], "outcome": "The top is a saddle that was converged on DFT's forces, with a negative curvature along its mode. DFT relaxations from its two sides gave the structures before and after it. Those could stop at 0.05 eV/Å, so either may be a shelf and no true minimum.", "top_above_the_reactants_eV": {"r²SCAN+rVV10": 0.32, "optB88-vdW": 0.24, "RPBE": 0.39}, "reaction_energy_eV": {"rev-vdW-DF2": -0.77, "r²SCAN+rVV10": -0.78, "optB88-vdW": -0.9, "RPBE": -0.95, "range": "0.18 eV, 21% of their mean size (0.13 eV without RPBE)", "signs": "agree"}, "rates": {"about": "By transition-state theory, at kT/h over the highest in free energy of the top and the two sides, with no tunnelling, diffusion or count of equivalent paths. Where two fragments meet, a constant is per site, and is to be multiplied by both coverages. The adsorbate's atoms vibrate harmonically on a rigid slab, with imaginary modes and those under 50 cm⁻¹ raised to that, which understates the entropy of what is loosely bound.", "°C": [200, 300, 400], "forward": {"rev-vdW-DF2_zero_point_change_to_the_top_eV": 0.01, "rev-vdW-DF2_prefactor_over_the_top_at_300_°C_per_s": "2.3e+12", "log10_rate_constant_per_s": {"rev-vdW-DF2": [9.5, 10.0, 10.3], "r²SCAN+rVV10": [8.9, 9.5, 9.9], "optB88-vdW": [9.7, 10.2, 10.5], "RPBE": [8.1, 8.8, 9.4], "range": [1.6, 1.4, 1.1], "range_without_RPBE": [0.8, 0.7, 0.6]}}, "backward": {"rev-vdW-DF2_zero_point_change_to_the_top_eV": -0.09, "rev-vdW-DF2_prefactor_over_the_top_at_300_°C_per_s": "1.5e+12", "log10_rate_constant_per_s": {"rev-vdW-DF2": [2.2, 3.9, 5.2], "r²SCAN+rVV10": [1.4, 3.3, 4.7], "optB88-vdW": [1.0, 3.0, 4.4], "RPBE": [-1.1, 1.2, 2.9], "range": [3.3, 2.7, 2.3], "range_without_RPBE": [1.2, 0.9, 0.8]}}}, "in_rev-vdW-DF2": {"apart": {"cyclo[C(CH3)(NCH3)N(CH3)SiH]*": "N to 2 Ni; C to 1 Ni; Si to 3 Ni; H to 1 Ni", "SiHN(C(CH3)(NCH3))(CH3)*": "N to 1 Ni (×2); Si to 3 Ni"}, "along_the_path": {"before": {"parting_C6–Si11_Å": 2.37, "bonded": "N to 2 Ni; C to 1 Ni; Si to 3 Ni; H to 1 Ni"}, "top": {"eV_against_the_top_on_the_structures_mesh": 0.0, "parting_C6–Si11_Å": 2.77, "bonded": "N to 2 Ni; C to 1 Ni; Si to 3 Ni; H to 1 Ni"}, "after": {"eV_against_the_top_on_the_structures_mesh": -0.48, "parting_C6–Si11_Å": 2.95, "bonded": "N to 2 Ni; C to 1 Ni; Si to 3 Ni; H to 1 Ni; N to 1 Ni"}}, "at_the_top": {"bonds_to_the_slab_Å": {"N5–Ni(s)": [1.95, 1.98], "C6–Ni(s)": [2.12], "Si11–Ni(s)": [2.11, 2.24, 2.52], "H12–Ni(s)": [1.62]}, "own_bonds_Å": {"C1–N5": 1.48, "N5–C6": 1.43, "C6–C7": 1.52, "Si11–H12": 1.69, "C6–N13": 1.42, "Si11–N13": 1.8, "N13–C14": 1.47}, "bader_charge_e": -0.01, "bader_charges_e": {"C1": 0.3, "N5": -0.99, "C6": 0.6, "C7": 0.0, "Si11": 1.37, "N13": -1.32, "C14": 0.31}, "work_function_eV": {"clean": 5.33, "with_it": 3.83}, "d_band_centre_of_the_bonded_atoms_when_clean_eV": -1.46, "moment_of_the_cell_μB": {"clean": 41.45, "with_it": 39.81}, "largest_move_of_a_slab_atom_Å": 0.19, "wavenumbers_cm-1": "94i 75 101 112 161 180 185 206 234 254 260 301 310 323 392 402 461 496 566 624 751 813 879 978 990 1027 1062 1071 1076 1125 1169 1199 1336 1374 1393 1400 1412 1415 1426 1436 1447 1449 2872 2892 2898 2962 2972 2976 2985 3008 3021", "structure_Å": "C1 0.00 0.00 2.74; H2 0.30 0.95 3.22; H3 -0.03 -0.80 3.50; H4 -1.01 0.12 2.32; N5 0.93 -0.38 1.66; C6 2.29 -0.55 2.08; C7 2.88 0.67 2.78; H8 2.65 0.64 3.86; H9 2.46 1.59 2.36; H10 3.98 0.72 2.67; Si11 2.45 -3.29 1.70; H12 4.06 -3.81 1.66; N13 2.69 -1.78 2.66; C14 3.90 -1.78 3.49; H15 3.79 -1.14 4.37; H16 4.09 -2.81 3.83; H17 4.79 -1.45 2.91; Ni(s) 0.21 -1.39 0.16; Ni(s) 1.36 0.75 0.09; Ni(s) 2.73 -1.32 0.16; Ni(s) 1.30 -3.56 -0.04; Ni(s) 3.96 -3.54 0.07"}}, "run_times": ["a search for a fragment's poses with the learned potential PET-MAD (81 atoms): 1,151 s on 16 vCPUs (AMD EPYC).", "a search for a step's saddles with the learned potential PET-MAD (81 atoms): 1,825 s on 16 vCPUs (AMD EPYC).", "rev-vdW-DF2 search for a saddle and its ends in our DFT code, with the learned potential PET-MAD choosing the steps, 2 runs (81 atoms): 470 to 2,523 s each on 16 vCPUs (Intel Xeon).", "rev-vdW-DF2 relaxation of a slab in our DFT code (64 atoms): 78 s on 16 vCPUs (AMD EPYC).", "rev-vdW-DF2 single point on a slab in our DFT code, with a search for lower electronic states, 3 runs (64 to 81 atoms): 123 to 237 s each on 16 vCPUs (AMD EPYC).", "r²SCAN+rVV10 single point on a slab in our DFT code, with a search for lower electronic states, 2 runs (64 to 81 atoms): 562 to 859 s each on 16 vCPUs (AMD EPYC).", "optB88-vdW single point on a slab in our DFT code, with a search for lower electronic states, 2 runs (64 to 81 atoms): 463 to 806 s each on 16 vCPUs (Intel Xeon).", "RPBE single point on a slab in our DFT code, with a search for lower electronic states, 2 runs (64 to 81 atoms): 187 to 328 s each on 16 vCPUs (Intel Xeon).", "searches for saddles and their ends with a learned potential, and not DFT (81 atoms): 27 s on one shared H100.", "rev-vdW-DF2 force constants of an adsorbate by finite differences in our DFT code, 3 runs (81 atoms): 908 to 3,426 s each on 16 vCPUs (Intel Xeon)."]}